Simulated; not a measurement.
{"formula": "Hf2WCr3", "space_group": "R-3m", "property": "magnetic moments under pressure", "method": {"name": "r²SCAN, from cells of slightly less and more volume with the shape and atoms relaxed, at 0 K", "program": "dft", "known_error": "In our tests of r²SCAN on three strongly magnetic metals, the net moment's fall with pressure was within 12% of the measured one in two of them, but three times too small in YFe₂, and in 29 crystals whose d ln m/d ln V was 1 or more, another meta-GGA found no magnetic order in half, and typically differed by a factor of two in the rest."}, "notes": ["The values leave out spin–orbit coupling.", "The remaining notes are on the crystal's structure and ground state.", "r²SCAN puts the magnetic metals Cr, Fe and Co too low in energy beside many of their compounds, so one that has been made can seem unstable, most of all where that element is among its competing phases.", "r²SCAN can give a metal moments that are too large, or that the real one lacks, and can choose the wrong order."], "caution": "Some of these results are doubtful; see the notes after them.", "values": {"log_moment_slope_with_log_volume": 14.1, "hydrostatic_bulk_modulus_GPa": 147}, "structure": {"cell": {"a": 5.092, "c": 12.601}, "sites": [["Hf", "6c", 0, 0, 0.3758], ["W", "3a", 0, 0, 0], ["Cr", "9d", 0.5, 0, 0.5]], "relaxed_in": "r²SCAN", "starting_structure": "a calculated one from the Alexandria database"}, "ground_state": {"method": "r²SCAN", "program": "dft", "energy_above_hull_meV_per_atom": 85, "magnetic_order": "ferrimagnetic"}, "notes_on_the_results": {"notes": ["With 2% less and more volume (steps of 0.02 in ln V), and the shape and atoms relaxed, in the same magnetic order, the pressure changes by +3.05 and −2.83 GPa, which is a bulk modulus of 147 GPa. Each 1% of volume changes a by 0.37% and c by 0.26%.", "The integral of the spin density's size, which is 0.56 μB per atom, changes by −31.43% when squeezed and by +24.99% when stretched, so d ln m/d ln V is 14.10. The net moment changes by −0.026 and +0.052 μB per formula unit.", "Its elastic constants didn't settle whether the structure is mechanically stable, and these results are for it with its symmetry kept.", "The remaining notes are on the crystal's structure and ground state.", "In its magnetic order, a distortion strains the crystal by up to 0.3%, which is averaged out in the structure that is given."]}, "run_times": {"this_property": ["r²SCAN relaxation in a fixed cell, 8 runs (12 atoms, 500 k-points, spin-polarised): from 56 s (1 step) to 89 s (3 steps) on 16 vCPUs (AMD EPYC), summing to 9.8 min."]}}